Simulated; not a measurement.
{"formula": "InCrBr3", "space_group": "P2_1/c", "property": "Bader charges", "method": {"name": "r²SCAN+U+rVV10 (U = 1 eV on Cr), with Bader's analysis of the density", "program": "our DFT code", "known_error": "In our tests on over 100 crystals, our DFT code's and VASP's mean charges of an element differed by 0.01 e in the median, and by about 0.3 e at most, in perchlorates, where our DFT code's match a calculation with all the electrons."}, "notes": ["A Bader charge is not an oxidation state: in a salt it's usually smaller, and in an alloy it also counts how the atoms share the space.", "Our own script averages the atoms' charges, and gives any maximum of the density on a bond between two like atoms of a non-metal or metalloid to those atoms.", "The remaining notes are on the crystal's structure and ground state.", "In our tests on five chlorides and bromides, the gap in r²SCAN with a U was up to 1.5 eV too narrow.", "r²SCAN+U+rVV10 can choose the wrong magnetic order, or give one to a crystal that really has none."], "values": {"mean_charges_e": {"In": 0.75, "Cr": 1.27, "Br": -0.67}, "mean_basin_volumes_Å3": {"In": 28.9, "Cr": 12.8, "Br": 33.2}}, "structure": {"cell": {"a": 4.093, "b": 14.854, "c": 9.329, "beta": 94.19}, "sites": [["In", "4e", 0.2374, 0.169, 0.4625], ["Cr", "4e", 0.2395, 0.5512, 0.6588], ["Br", "4e", 0.208, 0.1027, 0.0321], ["Br", "4e", 0.2578, 0.7051, 0.7744], ["Br", "4e", 0.2925, 0.5064, 0.1702]], "relaxed_in": "r²SCAN+U+rVV10 (U = 1 eV on Cr)", "starting_structure": "a calculated one from the Materials Project"}, "ground_state": {"method": "r²SCAN+U+rVV10", "program": "our DFT code", "energy_above_hull_meV_per_atom": 3, "magnetic_order": "antiferromagnetic"}, "run_times": {"this_property": ["Our DFT code, r²SCAN+U+rVV10 single point with Bader charges (40 atoms, 40 k-points, spin-polarised): 2.2 min on 16 vCPUs (AMD EPYC)."]}}